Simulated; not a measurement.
{"formula": "Sc2TiCo3", "space_group": "Cmmm", "property": "orbital make-up of the electronic states", "method": {"name": "r²SCAN, with Löwdin's projections of the states", "program": "our DFT code", "known_error": "In our tests on 61 crystals, our DFT code and VASP agreed within 0.05 eV on a centre and 1 point on a share nine times in ten, but another choice of orbitals often changes a share by 10 to 60% of itself, and typically moves a centre by 0.1 eV, or by 0.3 for an early metal's d and 0.7 for a metal's p."}, "notes": ["Our DFT code projects the states on free atoms' orbitals, made orthogonal by Löwdin's method, and our own script averages over energy, so counts and shares are approximate.", "A shell's centre is the mean energy of the middle 80% of its filled states, over all its element's atoms, and its marks are the means around their 10% and 90% points. Its count includes its share of the bonds, so a formally empty shell has one too.", "Energies are from the Fermi level, and states are counted down to −12 eV, or −17 for Sc 3d and Ti 3d. A shell may have gaps between its marks, so its centre is a mean and needn't be a level. Weight in a distant band can pull a mark far out, and the centre too.", "Densities of states are of both spins, and are converged to about 5%, except beside narrow peaks and in dips. Those at the Fermi level are averaged over about 0.1 eV, so beside a steep edge they take in its tail.", "The rest of the states lies in shells that aren't named, such as most elements' outer s, or in no orbital, as between the atoms. Most metals' empty p shells aren't projected on, so their neighbours' counts and shares take in part of that weight.", "The d shell of Sc is wide enough to take in part of the neighbours' states, so its weight in the filled states and at the Fermi level can be too high.", "The remaining notes are on the crystal's structure and ground state.", "r²SCAN puts the magnetic metals Cr, Fe and Co too low in energy beside many of their compounds, so one that has been made can seem unstable, most of all where that element is among its competing phases.", "r²SCAN can give a metal moments that are too large, or that the real one lacks, and can choose the wrong order."], "values": {"filled_shells": {"Sc 3d": {"electrons_per_atom": 2.0, "centre_eV": -1.93, "lower_mark_eV": -3.6, "upper_mark_eV": -0.6}, "Ti 3d": {"electrons_per_atom": 2.9, "centre_eV": -2.02, "lower_mark_eV": -3.6, "upper_mark_eV": -0.7}, "Co 3d": {"electrons_per_atom": 7.9, "centre_eV": -1.98, "lower_mark_eV": -3.2, "upper_mark_eV": -0.9}}, "states_at_the_fermi_level_per_eV_per_atom": 0.34, "mean_states_per_eV_per_atom_in_ranges_from_the_fermi_level": {"−1.5 to 0 eV": 1.17, "−0.3 to 0 eV": 0.37, "0 to 0.3 eV": 0.36, "0 to 1.5 eV": 0.74}, "shares_at_the_fermi_level_percent": {"Sc 3d": 25, "Ti 3d": 21, "Co 3d": 20, "the rest": 35}, "states_at_the_fermi_level_per_eV_per_atom_of_its_element": {"Sc 3d": 0.26, "Ti 3d": 0.42, "Co 3d": 0.14}}, "structure": {"cell": {"a": 4.379, "b": 13.116, "c": 3.075}, "sites": [["Sc", "4i", 0, 0.3335, 0], ["Ti", "2a", 0, 0, 0], ["Co", "2c", 0.5, 0, 0.5], ["Co", "4j", 0, 0.1561, 0.5]], "relaxed_in": "r²SCAN", "starting_structure": "a calculated one from the Alexandria database"}, "ground_state": {"method": "r²SCAN", "program": "our DFT code", "energy_above_hull_meV_per_atom": 7, "magnetic_order": "ferrimagnetic"}, "notes_on_the_results": {"notes": ["Within 1.5 eV of the Fermi level the density of states, per eV and atom and averaged over about 0.1 eV, is highest (2.38) at the upper end of that range. Within 1.5 eV of the Fermi level it is lowest (0.34) at the Fermi level."]}, "run_times": {"this_property": ["Our DFT code, r²SCAN single point with density of states (6 atoms, 972 k-points, 5,376-point k-mesh for the density of states, spin-polarised): 58 s on 16 vCPUs (AMD EPYC)."]}}